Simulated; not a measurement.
{"formula": "HfZrPt", "space_group": "Fmmm", "property": "Bader charges", "method": {"name": "r²SCAN, with Bader's analysis of the density", "program": "our DFT code", "known_error": "In our tests on over 100 crystals, our DFT code's and VASP's mean charges of an element differed by 0.01 e in the median, and by about 0.3 e at most, in perchlorates, where our DFT code's match a calculation with all the electrons."}, "notes": ["A Bader charge is not an oxidation state: in a salt it's usually smaller, and in an alloy it also counts how the atoms share the space.", "Our own script averages the atoms' charges, and gives any maximum of the density on a bond between two like atoms of a non-metal or metalloid to those atoms.", "Electrons between the atoms, as in an electride, count as an atom's unless the density has a maximum there.", "The values leave out spin–orbit coupling."], "caution": "The crystal's structure or ground state is in some doubt; see the notes after the results.", "values": {"mean_charges_e": {"Hf": 1.0, "Zr": 0.99, "Pt": -2.0}, "mean_basin_volumes_Å3": {"Hf": 17.9, "Zr": 17.8, "Pt": 24.4}}, "structure": {"cell": {"a": 5.454, "b": 8.975, "c": 9.822}, "sites": [["Hf", "8i", 0, 0, 0.1538], ["Zr", "8h", 0, 0.3354, 0], ["Pt", "8f", 0.25, 0.25, 0.25]], "relaxed_in": "r²SCAN", "starting_structure": "a calculated one from the Alexandria database"}, "ground_state": {"method": "r²SCAN", "program": "our DFT code", "energy_above_hull_meV_per_atom": 19, "magnetic_order": "ferrimagnetic", "kind_of_order_is_decided_in_this_method": false}, "notes_on_the_results": {"notes": ["The remaining notes are on the crystal's structure and ground state.", "The crystal lies 19 meV per atom above another structure of this formula, one built by analogy with a form of HfZrP, in space group Pnma.", "The magnetic order is undecided, since the lowest states are too close to rank with confidence. DFT often gives a metal weak moments that the real one lacks, so this one's may not be real."]}, "run_times": {"this_property": ["Our DFT code, r²SCAN single point with Bader charges (6 atoms, 720 k-points, spin-polarised): 1.8 min on 4 vCPUs (AMD EPYC)."]}}